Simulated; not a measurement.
{"material": "amorphous Si₇₁Sc₂₉ oxynitride with 18% N", "family": "silicate, aluminate and oxynitride glasses", "design": {"Al": 0, "Mg": 0, "Sr": 0, "La": 0, "Y": 0, "Sc": 29, "Ta": 0, "Ti": 0, "nitrogen": 18}, "nominal_atomic_percent": {"Si": 26.28, "Sc": 10.73, "O": 51.65, "N": 11.34}, "method": "A learned potential (a NEP fitted to r²SCAN) cooled 16 melts of about 399 atoms from 4022 K at 7 K/ps in LAMMPS. Anions were kept from pairing in the melts, and any percentage of N in the name is of the anions. The densities and neighbours are the potential's, at 300 K, over the 16 that stayed amorphous. The mean coordination counts the anions around a cation, which lie within 2.75 Å of Sc and 2.1 Å of Si, or 0.1 Å more for nitrogen. The neighbours are counted in the same way. The rest are means over small cells, which the potential quenched faster. r²SCAN in the DFT code relaxed the atoms without spin, in a cell whose volume the potential had set, and HSE06 was run on the result. A gap lies between a cell's highest filled and lowest empty levels at Γ, so tail and defect states count. The formation energy is from the elements' crystals and O₂ and N₂ molecules, with no correction. The quench is many orders of magnitude faster than any real melt's, and the glass has no hydrogen or pores, so a deposited film may be denser or lighter. This composition may crystallise, unmix or lose nitrogen when it is really melted.", "check_against_measurements": {"summary": "This method's density was compared with 56 measurements on bulk silicate, aluminate and oxynitride glasses, of which 23 were new after the potential's last refit. It was 4% low on average and 11% low at worst, in the only glass with Ta, and a change between two glasses was off by 3.7% (root mean square). Only one glass had Ti, and every one with nitrogen also had Mg, Sr, Sc, Y or La. The number density is the same quantity over the known mean mass, so it has the same errors. No deposited film was compared, and nor was any gap, formation energy or coordination number.", "properties": {"density": {"bar": "met", "least_change_taken_as_resolved": "8%"}, "number density": {"bar": "met", "least_change_taken_as_resolved": "8%"}}}, "density_g_per_cm3": {"mean": 2.79, "standard_error": 0.012}, "atoms_per_nm3": {"mean": 76.175, "standard_error": 0.335}, "mean_coordination": {"mean": 4.462, "standard_error": 0.01}, "formation_energy_ev_per_atom": {"mean": -2.728, "standard_error": 0.01}, "r2scan_gap_ev": {"mean": 3.255, "standard_error": 0.131}, "hse06_gap_ev": {"mean": 4.425, "standard_error": 0.149}, "each_glass_density_g_per_cm3": [2.809, 2.797, 2.777, 2.802, 2.705, 2.673, 2.834, 2.78, 2.845, 2.732, 2.854, 2.806, 2.798, 2.807, 2.792, 2.83], "neighbours": {"Sc": {"O": {"number": 4.74, "distance_angstrom": 2.169}, "N": {"number": 0.844, "distance_angstrom": 2.244}}, "Si": {"O": {"number": 2.977, "distance_angstrom": 1.639}, "N": {"number": 1.027, "distance_angstrom": 1.72}}}, "small_cells": {"asked": 6, "relaxed": 6, "with_hse06": 6, "whose_relaxation_ended_early": 0, "with_crystalline_order": 0}, "run_times": ["a learned potential's quench at 7 K/ps in LAMMPS, 4 melts to a run, 4 runs (397 to 400 atoms): 3,496 to 4,926 s each on 4 vCPUs (AMD EPYC).", "a learned potential's quench of 6 small cells in LAMMPS (81 atoms): 208 s on 4 vCPUs (Intel Xeon).", "r²SCAN relaxation, 6 runs (81 atoms): 26 to 90 s each on 16 vCPUs (AMD EPYC, Intel Xeon).", "r²SCAN single point, 6 runs (81 atoms): 6 to 15 s each on 16 vCPUs (AMD EPYC, Intel Xeon).", "HSE06 single point, 6 runs (81 atoms): 12 to 22 s each on 16 vCPUs (AMD EPYC, Intel Xeon)."]}